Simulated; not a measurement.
{"property": "migration barrier, by several methods", "host": "HfZrO4", "host_structure": "ordered ferroelectric", "defect": "interstitial Fe", "charge": 3, "unpaired_electrons": 1, "definition": "The highest point of the lowest path that was found on which the guest can travel without end in at least one direction, counted from the defect's lowest form (a form is a relaxed local minimum), at a fixed charge and spin. As for diffusion in equilibrium, the path needn't pass through that form, though a guest that starts there has to get out of it first. The guest may take a host atom's site while that atom stays beside it (within 3.3 Å for the lowest form, unless the path has a lower one, and about 4.7 Å on the way, or 0.3 Å more in the larger cell). It leaves out the energy to form the defect, and any trapping at others. That path is r²SCAN's, for travel along [1 0 0]. A rough first look in r²SCAN tried the charges +3, +2, +1 and 0. This one was taken as the lowest of those over part of the gap. It needn't be the stable one at a given Fermi level.", "in_every_method": "The structures are r²SCAN's, in fixed supercells on the host's r²SCAN lattice, and the other methods' values are at those. A method shares the doubts of those that it builds on. There is no zero-point, thermal or spin–orbit term, and the two functionals have no added dispersion term. The number of unpaired electrons is held. A charged cell has a uniform background, and no correction, which would nearly cancel in a barrier.", "check_against_measurements": "The only measured barriers of interstitials in oxides were of H, Li and He in TiO₂, SnO₂ and In₂O₃. The methods agreed far better with each other than with those. The search can miss a lower form or path, which no later method would mend, and a measured barrier can include trapping or be along a harder direction.", "methods": [{"method": "r²SCAN", "program": "dft", "how": "Plane-wave PAW DFT, on the host's r²SCAN lattice, with the supercell fixed and all atoms free. Forms were relaxed from many starts and joined by climbing-image elastic bands, in r²SCAN at 420 eV, in 96 sites with one mean-value k-point. The search then went on from its low forms and hops in 240 sites with the Γ point. In all it took 440 relaxations and 327 bands in r²SCAN. r²SCAN's barrier is from single points on the deciding structures, at 520 eV with one mean-value k-point. Those runs were made earlier, and aren't among the times below.", "known_error": "It missed 5 measured barriers in oxides by 0.42 eV on average (at worst 1.16 too low).", "doubts": ["Some of these results are doubtful; see the notes after them."], "barrier_eV": 3.12, "notes_on_the_results": {"doubts": ["If the spin changes on the way, to 3 unpaired electrons, the barrier in r²SCAN in the smaller cell could be as low as 2.37 eV. The crossing between the spins wasn't calculated.", "If the spin changes on the way, to 5 unpaired electrons, the barrier in r²SCAN could be as low as 2.23 eV. The crossing between the spins wasn't calculated.", "If the spin changes on the way, to 5 unpaired electrons, the barrier in HSE06 could be as low as 2.06 eV. The crossing between the spins wasn't calculated. That was in the earlier runs, in which HSE06 also relaxed the structures."]}}, {"method": "HSE06", "program": "dft", "how": "r²SCAN's value, plus the change from r²SCAN to HSE06 in self-consistent single points, in 96 sites at 520 eV with one mean-value k-point.", "known_error": "It missed 5 measured barriers in oxides by 0.44 eV on average (at worst 1.17 too low).", "doubts": ["Some of these results are doubtful; see the notes after them."], "barrier_eV": 3.43, "notes_on_the_results": {"doubts": ["In earlier runs, with structures that HSE06 relaxed itself, its barrier was 3.26 eV, so r²SCAN's may not suit this or the later methods."]}}, {"method": "RPA+ on r²SCAN's orbitals", "program": "dft", "how": "r²SCAN's value, plus the change from r²SCAN to exact exchange with random-phase correlation and a local short-range correction, evaluated once on r²SCAN's orbitals. That is for the whole cell of 96 sites at 500 eV, without the cores' correlation, at the one k-point (½, ½, 0).", "known_error": "It missed 5 measured barriers in oxides by 0.47 eV on average (at worst 1.16 too low). Another k-point moved its change by up to 0.24 eV in a test with a small gap, and by 0.03 or less in four others.", "barrier_eV": 3.34, "each_run_with_its_scf": ["94.3 minutes on 60 vCPUs, with 41 GiB", "101.6 minutes on 60 vCPUs, with 41 GiB"]}, {"method": "RPA+ on HSE06's orbitals", "program": "dft", "how": "HSE06's value, plus the change from HSE06 to exact exchange with random-phase correlation and a local short-range correction, evaluated once on HSE06's orbitals. That is for the whole cell of 96 sites at 500 eV, without the cores' correlation, at the one k-point (½, ½, 0).", "known_error": "It missed 5 measured barriers in oxides by 0.47 eV on average (at worst 1.16 too low). Other k-points moved its change by up to 0.05 eV in five hops in Si and Ge.", "barrier_eV": 3.41, "each_run_with_its_scf": ["101.3 minutes on 60 vCPUs, with 66 GiB", "89.0 minutes on 60 vCPUs, with 66 GiB"]}, {"method": "CCSD(T) embedded in RPA+", "program": "dft", "how": "The value in RPA+ on HSE06's orbitals, plus the change when coupled cluster with singles, doubles and perturbative triples replaces it for a region around the defect, in the same cell and at the same k-point. It keeps about 8 to 11 virtual natural orbitals for each occupied one, with an MP2 correction for more. The rest of the crystal stays in RPA+.", "known_error": "It missed 5 measured barriers in oxides by 0.46 eV on average (at worst 1.13 too low). A larger region or more virtual orbitals moved it by up to 0.03 eV in five simple closed-shell hops.", "why_null": "It wasn't run, since a region of whole shells, with all the nearest neighbours of the atoms that change, would have over about 33 occupied orbitals, the limit that was set for these machines' memory.", "barrier_eV": null}], "structures": {"about": "r²SCAN's places in the smaller cell, in Å, of the atoms near the change, at the minimum and then at the saddle, where like atoms are paired by nearness. The saddle needn't lie beside the minimum, so the arrows needn't show a single hop, and an atom's periodic image may be nearer to the guest than the place that is shown.", "unit_cell_ang": [[5.079, 0.0, 0.0], [0.0, 5.051, 0.0], [-0.016, 0.0, 5.266]], "supercell_ang": [[0.032, 0.0, -10.531], [0.016, -10.103, -5.266], [-10.141, 0.0, -5.266]], "atoms": ["Fe 0.00 0.00 0.00 → -1.56 -0.41 0.53", "O -1.42 1.17 0.47 → -1.70 1.35 0.38", "O -0.85 -1.30 1.22 → -0.67 -1.63 1.48", "O -0.98 -0.85 -1.30 → -0.79 -0.70 -1.06", "O -3.51 -1.43 0.06 → -3.10 -1.37 0.07", "O 0.97 1.21 1.10 → 0.91 1.19 0.85", "O 1.36 -1.33 0.03 → 1.64 -1.53 0.05", "O 0.84 1.17 -1.34 → 0.98 1.61 -1.83", "Zr -2.88 0.27 -0.84 → -3.16 0.46 -1.10", "Hf -0.22 0.24 2.54 → 0.02 0.22 2.51", "O -3.46 -0.68 2.66 → -3.32 -0.67 2.56", "Hf -0.28 -2.66 -0.48 → -0.15 -2.65 -0.48", "Zr 2.60 0.10 -0.78 → 2.26 0.21 -0.80", "Hf -0.25 2.74 -0.45 → -0.25 2.64 -0.48", "Zr -2.80 -2.40 1.85 → -2.80 -2.55 1.94", "O -1.49 1.59 -2.08 → -1.62 1.54 -2.13", "O -3.99 1.26 0.74 → -4.14 1.26 0.69", "Hf -0.18 0.23 -3.10 → -0.23 0.30 -3.13", "O 1.66 -0.78 -2.57 → 1.56 -0.75 -2.56"]}, "run_times": ["r²SCAN single point, in the DFT code, 2 runs (97 atoms): 27 to 39 s each on 16 vCPUs (AMD EPYC).", "HSE06 single point, in the DFT code, 2 runs (97 atoms): 234 to 261 s each on 16 vCPUs (AMD EPYC).", "RPA+ single point on r²SCAN's orbitals, in the DFT code, 2 runs (97 atoms): 5,658 to 6,097 s each on 60 vCPUs (Intel Xeon).", "RPA+ single point on HSE06's orbitals, in the DFT code, 2 runs (97 atoms): 5,342 to 6,082 s each on 60 vCPUs (Intel Xeon)."]}